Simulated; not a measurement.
{"formula": "Y3GaS6", "space_group": "Cmc2_1", "property": "Seebeck coefficient against doping and temperature", "of": {"carriers": "holes"}, "method": {"name": "Boltzmann equation at a constant relaxation time, on HSE06's bands with spin–orbit coupling, as our own script fitted them to its levels and r²SCAN's", "program": "The DFT code and BoltzTraP2 26.3.1", "known_error": "In our only tests with gaps over 1 eV in r²SCAN, on three oxides and TiCoSb, whose gaps reach 2.2 eV, it fell short of all 14 measured coefficients, typically by a third. Our checks add no k-points between the lines that a note describes, so a value can occasionally be off by several times what they show, above all where many bands cross near an edge, as in a supercell."}, "notes": ["Each mass is that of one parabolic band with as many holes and the same conductivity or Seebeck coefficient.", "The values without an axis are for grains of all orientations side by side.", "While one sign of carrier conducts, the coefficient depends on how the relaxation time changes with energy, and not on its length. The second set of values has scattering in proportion to the density of states, which in doped crystals missed measurements by more, nearly always falling short, and sometimes had the wrong sign.", "The highest power factor is sought among the dopings of 10¹⁷ to 10²¹ per cm³ that give the coefficient the carriers' own sign, and leave the Fermi level within 0.5 eV of the gap.", "Doping only moves the Fermi level in the static crystal's bands, which is crude at 10²¹ per cm³. Phonon drag and polarons are left out, and whether the crystal can be so doped or so heated isn't calculated.", "The remaining notes are on the crystal's structure and ground state.", "The gap in r²SCAN is typically 20 to 30% too narrow, by our tests."], "values": {"net_doping_per_cm3": [1e+18, 1e+19, 1e+20, 1e+21], "seebeck_coefficient_microvolt_per_K": {"300 K": [562, 366, null, 83], "600 K": [698, 500, 308, 149], "900 K": [768, 570, 374, 193]}, "seebeck_coefficient_with_scattering_by_density_of_states_microvolt_per_K": {"300 K": [489, 293, null, 12], "600 K": [599, 401, 209, null], "900 K": [673, 475, 280, null]}, "seebeck_coefficient_by_axis_microvolt_per_K": {"a": {"300 K": [null, null, null, null], "600 K": [null, null, null, null], "900 K": [null, null, null, null]}, "b": {"300 K": [null, null, null, null], "600 K": [null, null, null, null], "900 K": [null, null, null, null]}, "c": {"300 K": [null, null, null, null], "600 K": [null, null, null, null], "900 K": [null, null, null, null]}}, "conductivity_over_relaxation_time_1e18_per_ohm_m_s": {"300 K": [null, null, null, null], "600 K": [null, null, null, null], "900 K": [null, null, null, null]}, "conductivity_over_relaxation_time_by_axis_1e18_per_ohm_m_s": {"a": {"300 K": [null, null, null, null], "600 K": [null, null, null, null], "900 K": [null, null, null, null]}, "b": {"300 K": [null, null, null, null], "600 K": [null, null, null, null], "900 K": [null, null, null, null]}, "c": {"300 K": [null, null, null, null], "600 K": [null, null, null, null], "900 K": [null, null, null, null]}}, "fermi_level_below_the_valence_band_top_eV": {"300 K": [-0.1, -0.04, 0.03, 0.13], "600 K": [-0.28, -0.17, -0.04, 0.11], "900 K": [-0.5, -0.32, -0.14, 0.07]}, "conductivity_mass_in_electron_masses": {"300 K": [null, null, null, null], "600 K": [null, null, null, null], "900 K": [null, null, null, null]}, "seebeck_mass_in_electron_masses": {"300 K": [1.7, 1.7, null, 2.9], "600 K": [2.4, 2.4, 2.5, 3.0], "900 K": [2.8, 2.8, 2.8, 3.0]}, "highest_power_factor_over_relaxation_time_1e10_W_per_m_K2_s": {"300 K": null, "600 K": null, "900 K": null}, "doping_at_that_power_factor_per_cm3": {"300 K": null, "600 K": null, "900 K": null}, "seebeck_coefficient_at_that_power_factor_microvolt_per_K": {"300 K": null, "600 K": null, "900 K": null}, "gap_of_these_bands_eV": 3.09}, "structure": {"cell": {"a": 10.694, "b": 13.287, "c": 6.451}, "sites": [["Y", "4a", 0, 0.0984, 0], ["Y", "8b", 0.185, 0.4002, 0.0875], ["Ga", "4a", 0, 0.2996, 0.6251], ["S", "4a", 0, 0.2832, 0.2758], ["S", "4a", 0, 0.459, 0.7691], ["S", "8b", 0.1626, 0.03, 0.2928], ["S", "8b", 0.1647, 0.2331, 0.8025]], "relaxed_in": "r²SCAN", "starting_structure": "a calculated one from the Materials Project"}, "ground_state": {"method": "r²SCAN", "program": "dft", "energy_above_hull_meV_per_atom": 0, "magnetic_order": "none"}, "notes_on_the_results": {"notes": ["The bands are r²SCAN's, corrected by a fit to HSE06's own levels at 35 k-points. Near the edges the fit misses a point that is left out of it by about 3 meV, on average.", "The bands have a gap of 3.09 eV, against a gap of 2.50 eV in r²SCAN with spin–orbit coupling.", "Within 0.3 eV of their top, the valence bands have maxima at Γ (one valley), at the zone-boundary point k = (0, 1, 0) (one valley, 0.10 eV lower), at the zone-boundary point k = (0, 1, 0) (one valley, 0.17 eV lower), at a point near k = (0.25, 0, 0) (2 valleys, 0.22 eV lower) and further off at other points. Here k is in the reciprocal axes of the conventional cell. Valleys with a barrier of under 15 meV between them count as one. Where two bands cross, the interpolation can make the crossing look like a valley.", "The sums count the calculated bands' states within 1.2 eV of the band edges, with BoltzTraP2's limit on the Fermi function's argument (fd._FD_XMAX) set to 60. For the second set, our script finds the mean squared velocity at each energy in bins of 0.005 meV, on up to eight randomly shifted k-meshes.", "BoltzTraP2 interpolated the bands from 2,616 k-points that symmetry leaves distinct, and misses further points near the edges by about 3 meV. The crystal's lattice planes lie up to 8.3 Å apart, so each k-point near a band edge was put on a line of 16 across the zone, at right angles to those planes. As a check, the sums were repeated with lines of half as many, with other random shifts. That changes the given tables of Seebeck coefficients and conductivities by 4% or less, with a coefficient's size taken as at least 86 μV/K and at most 500. Any that it changes by over 5%, or doesn't give, is null, as is an axis's coefficient wherever its conductivity is. So is any mass or power factor that rests on one, or itself changes by over 10%, or whose best doping isn't settled."]}, "run_times": {"this_property": ["r²SCAN+SOC single point with band energies, 34 runs (20 atoms, 24 k-points): from 24 s (bands at 5 k-points) to 9.5 min (bands at 85 k-points) on 16 vCPUs, summing to 2.0 h.", "Gaussian-process model of a hybrid's correction to the bands, 3 runs: 2 to 3 s each on 4 vCPUs (Intel Xeon), summing to 7 s.", "HSE06+SOC single point with band energies, 2 runs (20 atoms, 8 k-points, light settings): 5.5 min (bands at 12 k-points) and 6.5 min (bands at 18 k-points) on 32 vCPUs (AMD EPYC).", "BoltzTraP2, band interpolation and Boltzmann transport, 2 runs (20 atoms, 36 bands): 47 s (1,240 irreducible k-points) and 75 s (2,616 irreducible k-points) on 4 vCPUs.", "BoltzTraP2, band interpolation and search for valleys (20 atoms, 36 bands, 239 irreducible k-points): 4 s on 4 vCPUs (AMD EPYC).", "Together these used 38 vCPU-hours."]}}